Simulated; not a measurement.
{"formula": "HfTa4W", "space_group": "C2/m", "property": "electric field gradients and quadrupole couplings", "method": {"name": "r²SCAN", "program": "dft", "known_error": "In our tests on 74 crystals, 83 quadrupole couplings of various elements lay typically 10% from the measured ones, and within 25% four times in five, though small ones can be far off."}, "notes": ["The gradients are for atoms at rest. Vzz is the tensor's principal value of largest size. A coupling is the size of eQVzz/h, for the isotope's tabulated quadrupole moment Q (Stone, IAEA, INDC(NDS)-0833, 2021). A site's number counts its element's sites in the structure's order.", "Spin–orbit coupling is left out, which can move the gradients at and beside Hf, Ta and W. In our tests it moved some heavy elements' by next to nothing, and Bi's in Bi₂Se₃ by over half.", "We haven't compared a gradient at W with measurement, so the known error doesn't cover it."], "caution": "Some of these results are doubtful; see the notes after them.", "values": {"sites": {"Hf": {"Vzz_1e21_V_per_m2": -5.16, "asymmetry": 0.13, "Vzz_axis": "along a", "isotope": "177Hf", "quadrupole_coupling_size_MHz": 421, "highest_NQR_line_MHz": 90.0}, "Ta1": {"Vzz_1e21_V_per_m2": 9.52, "asymmetry": 0.83, "isotope": "181Ta", "quadrupole_coupling_size_MHz": 730, "highest_NQR_line_MHz": 145}, "Ta2": {"Vzz_1e21_V_per_m2": 9.95, "asymmetry": 0.79, "isotope": "181Ta", "quadrupole_coupling_size_MHz": 763, "highest_NQR_line_MHz": 152}, "W": {"Vzz_1e21_V_per_m2": 4.48, "asymmetry": 0.61}}}, "structure": {"cell": {"a": 10.396, "b": 3.27, "c": 6.822, "beta": 109.2}, "sites": [["Hf", "2a", 0, 0, 0], ["Ta", "4i", 0.3291, 0, 0.1793], ["Ta", "4i", 0.3396, 0, 0.6515], ["W", "2c", 0, 0, 0.5]], "relaxed_in": "r²SCAN", "starting_structure": "a calculated one from the Alexandria database"}, "ground_state": {"method": "r²SCAN", "program": "dft", "energy_above_hull_meV_per_atom": 91, "magnetic_order": "none"}, "notes_on_the_results": {"notes": ["At Ta1, Ta2 and W, a coarser mesh of k-points may change the gradient by up to a quarter, or by 0.04 × 10²¹ V/m² where it is small.", "Where the asymmetry is near 1, Vzz's sign and axis say little."]}, "run_times": {"this_property": ["r²SCAN single point with electric field gradients, 2 runs (6 atoms): 18 s (1,800 k-points) and 29 s (3,840 k-points) on 16 vCPUs (AMD EPYC)."]}}